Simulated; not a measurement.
{"formula": "BiInAl2S6", "space_group": "C2/c", "property": "spin–orbit splittings at the band edges", "method": {"name": "r²SCAN with spin–orbit coupling", "program": "dft", "known_error": "In our tests on 11 semiconductors with no atom heavier than tellurium, r²SCAN's split-off energies were typically 5% under the measured ones (in Carrier and Wei, arXiv:cond-mat/0403409), while its gaps are usually too narrow, and its spin splittings have had only one test against measurement (Sakano et al., arXiv:1205.3005)."}, "notes": ["The bands, and so the gap, were made self-consistent with spin–orbit coupling, with no atom moved.", "The crystal has an inversion, which with time reversal keeps every level twofold, so no band's spins are split.", "Coordinates of k are in the reciprocal axes of the conventional cell."], "caution": "The crystal's structure or ground state is in some doubt; see the notes after the results.", "structure": {"cell": {"a": 12.234, "b": 11.726, "c": 6.556, "beta": 101.14}, "sites": [["Bi", "4e", 0, 0.1017, 0.25], ["In", "4e", 0, 0.7136, 0.25], ["Al", "8f", 0.1892, 0.4137, 0.2978], ["S", "8f", 0.1226, 0.1018, 0.6537], ["S", "8f", 0.1267, 0.2598, 0.1056], ["S", "8f", 0.1386, 0.4256, 0.6134]], "relaxed_in": "r²SCAN", "starting_structure": "a calculated one from the Alexandria database"}, "values": {"r²SCAN_gap_without_the_coupling_eV": 1.76, "r²SCAN_gap_with_the_coupling_eV": 1.68, "valence_top_at": "zone-boundary point k = (1, 0, 0)", "conduction_bottom_at": "near k = (0.54, 0, −0.4)", "valence_spin_splitting_meV": 0, "valence_spin_splitting_coefficient_α_eV_Å": 0, "conduction_spin_splitting_meV": 0, "conduction_spin_splitting_coefficient_α_eV_Å": 0}, "ground_state": {"method": "r²SCAN", "program": "dft", "energy_above_hull_meV_per_atom": 35, "magnetic_order": "none"}, "notes_on_the_results": {"notes": ["Without the coupling, neither edge is a threefold level that lies clear of the other bands, so no split-off energy is given.", "The remaining notes are on the crystal's structure and ground state.", "Spin–orbit coupling narrows the gap in r²SCAN little, if at all. In our tests on such compounds of Pb, Bi or Po, that gap was typically 20 to 30% narrower than HSE06's, which may itself be too wide."]}, "run_times": {"this_property": ["r²SCAN+SOC single point with band energies (20 atoms, 24 k-points, with a search for the band edges over many further k-points): 18 s on 16 vCPUs (AMD EPYC)."]}}